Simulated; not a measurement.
{"formula": "Rb3CaMn2F9", "space_group": "P-3m1", "property": "band gap", "method": {"name": "HSE06, without phonons or spin–orbit coupling", "program": "dft"}, "notes": ["Excitations within a partly filled d shell can absorb light far below this gap.", "The remaining notes are on the crystal's structure and ground state.", "r²SCAN+U can choose the wrong magnetic order, or give one to a crystal that really has none."], "values": {"band_gap_eV": 5.5, "gap_type": "indirect, but nearly direct", "valence_top_at": "A", "conduction_bottom_at": "Γ", "least_direct_gap_eV": 5.51, "least_direct_gap_at": "Γ", "sizes_of_the_largest_moments_within_atomic_spheres_μB": {"Mn": 4.26}}, "structure": {"cell": {"a": 6.091, "c": 7.469}, "sites": [["Rb", "1a", 0, 0, 0], ["Rb", "2d", "1/3", "2/3", 0.3289], ["Ca", "1b", 0, 0, 0.5], ["Mn", "2d", "1/3", "2/3", 0.8385], ["F", "3e", 0.5, 0, 0], ["F", "6i", 0.1712, 0.8288, 0.6736]], "relaxed_in": "r²SCAN+U (U = 1.7 eV on Mn)", "starting_structure": "a calculated one from the Alexandria database"}, "ground_state": {"method": "r²SCAN+U", "program": "dft", "energy_above_hull_meV_per_atom": 1, "band_gap_eV": 4.49, "magnetic_order": "antiferromagnetic"}, "notes_on_the_results": {"on_the_method": {"known_error": "We have no test on such salts of divalent manganese, and in our tests on ten ionic halides without moments, to which it gave 4 to 6 eV, HSE06 was 1.1 to 2.6 eV narrower than the measured band gap."}}, "run_times": {"this_property": ["HSE06 single point with band energies (15 atoms, 18 k-points, bands at 2 k-points, spin-polarised): 63 s on 16 vCPUs (Intel Xeon)."]}}